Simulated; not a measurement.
{"fragment": "CHOH", "formula": "CH2O", "covered_by": "CH3C*, 6 in the cell, or 5.8 a nm²", "face": "Ir(111)", "about": "Part of a network of reactions for the thermal atomic layer deposition of Ir on itself. The slab was cut from the crystal at rev-vdW-DF2's lattice (a = 3.859 Å), and is 11.1 Å thick, with its lowest 67% of atoms held. In rev-vdW-DF2's tests of this slab with Cl, CO and an adatom, a finer k-mesh than the energies' moved an energy of adsorption by up to 0.02 eV (1.0%), a wider cell (where the site was the same) by 0.05 eV (2.3%), and more held layers by 0.06 eV (2.9%), where the percentages are of those energies' mean size.", "method": "Plane-wave PAW DFT in our DFT code. rev-vdW-DF2 made the structures and vibrations, from starts that learned potentials proposed, and r²SCAN+rVV10, optB88-vdW and RPBE are single points on those structures. optB88-vdW is close kin to rev-vdW-DF2, so their agreement shows little. RPBE has no dispersion, so it binds large fragments too weakly, to the slab and to each other. A star marks what is adsorbed. Energies are electronic, with no zero-point energy unless they say so. PET-MAD ran with D3 dispersion. The slab is Ir96, with its lowest 64 atoms held, in a cell of 1.03 nm² by 27.5 Å, with a dipole correction. Its k-mesh is 2×2 shifted for structures and 3×3 shifted for energies, which are extrapolated from a Gaussian smearing of 0.2 eV. Each energy had a search for lower electronic states. rev-vdW-DF2's also tested for a magnet, and the other methods have spin only where it found one. In a bond or a structure the slab's atoms are marked (s) and the layer's (l), and z is from the slab's highest atom under the layer alone. Atoms count as bonded within 1.22 times the sum of their covalent radii plus 0.1 Å, and hollows of different stacking aren't told apart. Wavenumbers are with the slab held still, so by the reduced mass the stretch of a bond to one of its atoms is too low, by up to about half where that atom is much the lighter. The layer is held still too, so the stretch of a heavy atom's bond to one of its light atoms can be several times too low. The layer's copies are spectators, and whatever the equation names is added to them. Every structure has that same count, which stay whole on the slab but are arranged anew, and its energy is taken against the layer alone, as its own search arranged it, which needn't be the lowest way. What is added can squeeze the spectators into the rest of a small cell, which can cost more than on a wide face at this coverage. Only a metal atom that is added, bare or in a complex, may bond to spectators, and not if one of its ligands is their like. Any other bond to one counts as another species, and so as another step. Whether such a layer would form, or last at a process's temperature, isn't tested here.", "the_layer_alone_in_rev-vdW-DF2": {"copies_by_their_bonds": {"C to 3 Ir": 6}}, "known_errors": ["Against 9 binding energies of H, O and small molecules on Ru, Rh and Ir, derived from measurements, the mean absolute error was 0.33 eV (29% of the mean size) in rev-vdW-DF2, 0.49 (43%) in r²SCAN+rVV10, 0.33 (29%) in optB88-vdW and 0.29 (25%) in RPBE. In rev-vdW-DF2, all of them were too strong. RPBE's error is mostly that of NH₃ and two alkanes, which it binds too weakly or not at all. In rev-vdW-DF2, 7 differences between them of over 0.2 eV (0.61 on average) were 25% off, and 100% had the right sign. So rev-vdW-DF2 missed our pass mark (0.2 eV and 25%, with differences under 50% off and 85% right in sign). Trends between faces are barely tested. No measured case had a halogen, a precursor or a large ligand, or was on Mo or a compound.", "That check is of clean faces. Among spectators only two values were checked, water's binding among O on Ru and CO's barrier to burning among O on Rh (with 0.44 of a layer, against the measured 0.5), and the mean absolute error was 0.18 eV (20% of the mean size) in rev-vdW-DF2, 0.33 (37%) in r²SCAN+rVV10, 0.18 (21%) in optB88-vdW and 0.27 (30%) in RPBE. These are too few for a pass.", "A lower arrangement may exist. A fragment that is no step's reactant has seldom had such a start.", "Of 161 random states and tops on covered faces, a search twice as long from another seed found one lower by over 0.1 eV for 29 (18%), by 1.12 eV at most, and only a higher one for 25. It found one for 1 of the 2 that had none.", "In 14 random cases with no spin in the narrower cells, VASP's r²SCAN+rVV10 gave the saddles' heights over their two ends within 0.008 eV of this program's on average (1.0% of their mean size), and 0.04 eV at worst."], "search": "The learned potential PET-MAD relaxed 72 starts, and then 32 changes to the lowest. Another learned potential relaxed the lowest again. DFT relaxed 5 of the proposed structures.", "reaction": "CH4(g) + H2O(g) → CHOH* + 2 H2(g)", "its_energy_eV": {"covered": {"rev-vdW-DF2": 1.21, "r²SCAN+rVV10": 1.26, "optB88-vdW": 1.2, "RPBE": 2.16, "range": "0.96 eV, 66% of their mean size (0.06 eV without RPBE)", "signs": "agree"}, "clean": {"rev-vdW-DF2": 0.93, "r²SCAN+rVV10": 0.97, "optB88-vdW": 0.92, "RPBE": 1.55}}, "rise_from_the_clean_face_eV": {"rev-vdW-DF2": 0.28, "r²SCAN+rVV10": 0.29, "optB88-vdW": 0.28, "RPBE": 0.61, "range": "0.33 eV, 90% of their mean size (0.01 eV without RPBE)", "signs": "agree"}, "in_rev-vdW-DF2": {"bonded": "C to 2 Ir", "bonded_on_the_clean_face": "C to 1 Ir", "bonds_to_the_slab_Å": {"C1–Ir(s)": [2.09, 2.11]}, "own_bonds_Å": {"C1–H2": 1.1, "C1–O3": 1.38, "O3–H4": 0.99}, "bader_charge_e": -0.16, "bader_charges_e": {"C1": 0.35, "H2": 0.04, "O3": -1.06, "H4": 0.52}, "work_function_eV": {"the_layer_alone": 3.91, "with_it": 4.0}, "wavenumbers_cm-1": "145 184 330 434 509 569 915 1044 1171 1360 3012 3207", "to_the_nearest_spectators_Å": ["H2–H(l) 2.06", "H4–H(l) 2.88", "C1–C(l) 2.94"], "structure_Å": "C1 0.00 0.00 1.68; H2 0.78 -0.48 2.29; O3 -0.85 0.60 2.59; H4 -1.51 1.13 2.07; Ir(s) -0.68 -1.22 0.10; Ir(s) 0.68 1.07 0.03; H(l) 1.06 -2.37 3.05; H(l) -3.82 2.45 3.16; C(l) 2.15 1.94 1.18"}, "run_times": ["a search for a fragment's layers with the learned potential PET-MAD (156 atoms): 2,555 s on 16 vCPUs (AMD EPYC).", "anneals by molecular dynamics, and relaxations with a learned potential, and not DFT (126 atoms): 113 s on one shared H100.", "relaxations with a learned potential, and not DFT, 2 runs (126 to 130 atoms): 1 s each on one shared H100.", "rev-vdW-DF2 relaxation of a slab in our DFT code, 10 runs (126 to 130 atoms): 66 to 279 s each on 16 vCPUs (AMD EPYC, Intel Xeon).", "rev-vdW-DF2 single point on a slab in our DFT code, with a search for lower electronic states, 4 runs (126 to 130 atoms): 61 to 1,217 s each on 16 vCPUs (AMD EPYC, Intel Xeon).", "a search for a fragment's poses with the learned potential PET-MAD (100 atoms): 173 s on 16 vCPUs (AMD EPYC).", "a search for a fragment's poses among spectators with the learned potential PET-MAD (130 atoms): 487 s on 16 vCPUs (AMD EPYC).", "r²SCAN+rVV10 single point on a slab in our DFT code, with a search for lower electronic states, 2 runs (126 to 130 atoms): 298 to 552 s each on 16 vCPUs (AMD EPYC, Intel Xeon).", "optB88-vdW single point on a slab in our DFT code, with a search for lower electronic states, 2 runs (126 to 130 atoms): 75 to 101 s each on 16 vCPUs (AMD EPYC).", "RPBE single point on a slab in our DFT code, with a search for lower electronic states, 2 runs (126 to 130 atoms): 61 to 77 s each on 16 vCPUs (AMD EPYC).", "rev-vdW-DF2 force constants of an adsorbate by finite differences in our DFT code (130 atoms): 892 s on 16 vCPUs (Intel Xeon)."]}